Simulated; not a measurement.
{"formula": "GaAl7N8", "space_group": "Cm", "property": "a dopant's or impurity's charge states, levels and formation energy", "of": {"defect": "V on Al's site", "site": ["Al", "4b", 0.2511, 0.2502, 0.5008]}, "series": ["Guests on Al's site in GaAl7N8 (Cm)", "V on Al's site in different crystals"], "results": {"r²SCAN": {"method": {"name": "r²SCAN supercell at one k-point, searched from several starting structures in PBEsol, corrected for its size, and set against HSE06's band edges, with the energies of the states that are stable or nearly so from a larger supercell of 128 atoms", "program": "VASP 6.6.1 for the supercells and the alignment of the band edges, and our DFT code for the host's permittivities, gap in HSE06 and competing phases, with our own scripts for the search, the relaxations and the size correction", "known_error": "As it's run here, against 45 measured levels of 3d metals on a site (19 in Si or Ge), this method was 0.21 eV off on average, or 17% of the gap (101% at worst), and mostly too high, where guessing mid-gap is 24% off. Any that it didn't find in the gap (8) count as at its edge. That missed our pass mark, since it often mistook the change from one guest to another. As it's run here, 30 levels of 3d metals were 0.19 eV from measured ones on average, or 22% of their mean depth, and mostly too high. Any that it didn't find in the gap (1) count as at its edge. The tests of the method as it's run here weren't blind: the calculation, and our rules for which values count, were refined after results on those cases had been seen, though nothing was fitted to them. With earlier builds and no larger supercell, a blind test passed our mark on 28 levels of Ti to Cu, nearly all in tetrahedral semiconductors, whose depths were 0.18 eV from measured ones on average (21% of the mean depth), though both in gaps of over 3.5 eV were 0.8 eV too high. Formation energies were checked only for 8 interstitial 3d metals in Si, and were 0.43 eV (16%) from measured ones on average, and mostly too low.", "formation_energies": "They are VASP's, all lowered by 0.13 eV, which is our DFT code's difference from it on single points at a charge of 0, each with its own elements. That is because VASP's PAW files here are lighter."}, "values": {"host_band_gap_in_HSE06_eV": 5.23, "stable_charges": [2, 1, 0, -1], "transition_levels": [{"charges": "+2/+1", "above_valence_band_eV": 1.7, "below_conduction_band_eV": 3.53}, {"charges": "+1/0", "above_valence_band_eV": 2.56, "below_conduction_band_eV": 2.66}, {"charges": "0/-1", "above_valence_band_eV": 4.78, "below_conduction_band_eV": 0.45}], "formation_energy_with_fermi_level_at_valence_band_top_eV": {"+2": -2.74, "+1": -1.04, "0": 1.52, "-1": 6.3, "-2": 11.98}, "formation_energy_with_fermi_level_in_mid_gap_eV": 1.52, "growth_for_these_energies": {"favours_the_defect": "most", "chemical_potentials_from_elements_at_0_K_eV": {"V": -1.41, "Al": -1.96}, "in_equilibrium_with": ["solid VN from the Materials Project", "solid AlN from the Materials Project"]}, "unpaired_electrons": {"+2": 0, "+1": 1, "0": 2, "-1": 3}, "capture_of_a_carrier": {"charge_before": 1, "captures": "electron", "zero_phonon_line_eV": 2.66, "relaxation_energy_eV": 0.69, "mean_phonon_energy_meV": 91, "huang_rhys_factor": 7.6, "classical_barrier_to_nonradiative_capture_eV": 1.41, "emission_peak_if_radiative_eV": 1.97, "emission_width_at_300_K_eV": 0.61}}, "bader_charges": {"method": "Bader's partition of r²SCAN's density in our DFT code, on VASP's structures and spins, in units of e. They are usually much smaller than formal charges.", "by_the_cell's_charge": {"+2": {"guest": 2.04, "atom_that_it_replaces": 2.5, "nearest_neighbours": [{"element": "N", "count": 4, "mean_charge": -1.94, "in_the_perfect_crystal": -2.39}]}, "+1": {"guest": 1.89, "atom_that_it_replaces": 2.5, "nearest_neighbours": [{"element": "N", "count": 4, "mean_charge": -2.07, "in_the_perfect_crystal": -2.39}]}, "0": {"guest": 1.67, "atom_that_it_replaces": 2.5, "nearest_neighbours": [{"element": "N", "count": 4, "mean_charge": -2.19, "in_the_perfect_crystal": -2.39}]}, "−1": {"guest": 1.37, "atom_that_it_replaces": 2.5, "nearest_neighbours": [{"element": "N", "count": 4, "mean_charge": -2.28, "in_the_perfect_crystal": -2.39}]}}}, "second_code": {"method": "Our DFT code repeated the stable states in r²SCAN as single points on VASP's structures and spins, with its own PAW files and its own energies of the elements. It then searched each for a lower electronic state, with the spin free and the atoms held. The structures, the band edges, any change in a larger supercell and any hydrogen-like estimate are taken from the first calculation, so those aren't checked.", "levels_above_valence_band": {"(+2/+1)": {"VASP_eV": 1.7, "dft_eV": 1.74, "difference_as_percent_of_the_gap": 0.7}, "(+1/0)": {"VASP_eV": 2.56, "dft_eV": 2.6, "difference_as_percent_of_the_gap": 0.6}, "(0/−1)": {"VASP_eV": 4.78, "dft_eV": 4.8, "difference_as_percent_of_the_gap": 0.4}}, "formation_energy_from_the_elements_in_mid_gap": {"VASP_eV": 2.21, "dft_eV": 2.07, "difference_as_percent": -6.1}, "search_by_charge": {"+2": "It found no state more than 0.05 eV lower.", "+1": "It found no state more than 0.05 eV lower.", "0": "It found no state more than 0.05 eV lower.", "−1": "It found no state more than 0.05 eV lower."}}, "g0w0": {"method": "Our DFT code ran G₀W₀ from r²SCAN, without spin–orbit coupling, on the host's own cell, with a k-mesh of 3×3×3, and on the defect's closed shells, with the supercell's 64 sites and one k-point. A closed shell's quasiparticle gives the level with the atoms held, and our own code corrects that for the cell's size, taking its charge as a point. VASP's energy of the relaxation that follows is added where an electron leaves, and subtracted where one arrives. A level that takes several electrons at once is the mean of its steps. These levels weren't converged in the cell's size or checked against measurements, and a d or f level can depend strongly on the functional from which G₀W₀ starts.", "host's_gap_eV": 5.96, "levels": {"(+2/+1)": {"r²SCAN's_level_as_percent_of_HSE06's_gap": 33, "G₀W₀'s_level_above_its_valence_band_eV": 1.84, "as_percent_of_its_gap": 31, "steps": [{"from_charge": 2, "to_charge": 1, "G₀W₀'s_level_with_the_atoms_held_eV": 2.53, "r²SCAN's_relaxation_energy_eV": 0.68, "change_in_a_larger_supercell_eV": -0.01}]}}}}, "HSE06": {"method": {"name": "HSE06 supercell at one k-point, with the atoms relaxed from where r²SCAN left them after a search in PBEsol, and corrected for its size, with r²SCAN's changes of energy in a larger supercell of 128 atoms", "program": "Our DFT code, after the semilocal runs in VASP 6.6.1, with our own scripts for the search, the relaxations and the size correction", "known_error": "As it's run here, against 45 measured levels of 3d metals on a site (19 in Si or Ge), this method was 0.18 eV off on average, or 16% of the gap (101% at worst), where guessing mid-gap is 24% off. Any that it didn't find in the gap (7) count as at its edge. That missed our pass mark, since it often mistook the change from one guest to another. As it's run here, 30 levels of 3d metals were 0.18 eV from measured ones on average, or 21% of their mean depth. Any that it didn't find in the gap (5) count as at its edge. The tests of the method as it's run here weren't blind: the calculation, and our rules for which values count, were refined after results on those cases had been seen, though nothing was fitted to them."}, "values": {"host_band_gap_eV": 5.23, "stable_charges": [2, 1, 0, -1], "transition_levels": [{"charges": "+2/+1", "above_valence_band_eV": 1.27, "below_conduction_band_eV": 3.96}, {"charges": "+1/0", "above_valence_band_eV": 2.26, "below_conduction_band_eV": 2.97}, {"charges": "0/-1", "above_valence_band_eV": 4.62, "below_conduction_band_eV": 0.61}], "capture_of_a_carrier": {"charge_before": 1, "captures": "electron", "zero_phonon_line_eV": 2.97, "relaxation_energy_eV": 0.8, "mean_phonon_energy_meV": 94, "huang_rhys_factor": 8.5, "classical_barrier_to_nonradiative_capture_eV": 1.49, "emission_peak_if_radiative_eV": 2.18, "emission_width_at_300_K_eV": 0.66}}}, "DD-RSH-CAM": {"method": {"name": "DD-RSH-CAM supercell at one k-point, with the atoms relaxed from where r²SCAN left them after a search in PBEsol, and corrected for its size, with r²SCAN's changes of energy in a larger supercell of 128 atoms", "program": "Our DFT code, after the semilocal runs in VASP 6.6.1, with our own scripts for the search, the relaxations and the size correction", "known_error": "As it's run here, against 42 measured levels of 3d metals on a site (19 in Si or Ge), this method was 0.23 eV off on average, or 19% of the gap (89% at worst), where guessing mid-gap is 24% off. Any that it didn't find in the gap (7) count as at its edge. That missed our pass mark, since it often mistook the change from one guest to another. It gave no value for 3 more. As it's run here, 27 levels of 3d metals were 0.44 eV from measured ones on average, or 51% of their mean depth. We count that as a miss. Any that it didn't find in the gap (7) count as at its edge. It gave no value for 3 more, which may be the harder ones. The tests of the method as it's run here weren't blind: the calculation, and our rules for which values count, were refined after results on those cases had been seen, though nothing was fitted to them."}, "values": {"host_band_gap_eV": 5.99, "stable_charges": [2, 1, 0, -1], "transition_levels": [{"charges": "+2/+1", "above_valence_band_eV": 1.31, "below_conduction_band_eV": 4.67}, {"charges": "+1/0", "above_valence_band_eV": 2.32, "below_conduction_band_eV": 3.67}, {"charges": "0/-1", "above_valence_band_eV": 5.15, "below_conduction_band_eV": 0.84}], "capture_of_a_carrier": {"charge_before": 1, "captures": "electron", "zero_phonon_line_eV": 3.67, "relaxation_energy_eV": 0.89, "mean_phonon_energy_meV": 96, "huang_rhys_factor": 9.3, "classical_barrier_to_nonradiative_capture_eV": 2.16, "emission_peak_if_radiative_eV": 2.78, "emission_width_at_300_K_eV": 0.71}}}}, "agreement": "The functionals r²SCAN, HSE06 and DD-RSH-CAM agree that this defect can turn positive (a donor level) or negative (an acceptor level), and that it is stable at a charge of +2, +1, 0 and −1. A level counts here however deep it is, and needn't dope the crystal. Of the levels that can be compared, (+2/+1) differs most: r²SCAN, HSE06 and DD-RSH-CAM put it 33%, 24% and 22% of the way up their gaps, and differ by 11% of the gap. These results aren't independent: the hybrids start from r²SCAN's structures and spins, or from each other's, and try no other charge, and r²SCAN takes HSE06's band edges.", "formation_energy_from_the_elements_in_mid_gap": {"about": "The guest comes from its element at 0 K, and any atom that it replaces returns to its own, so no compound limits their chemical potentials. The Fermi level is in the middle of HSE06's gap, and each method has its own lowest charge there. The elements have r²SCAN's structures and magnetic orders in each method, but for weak moments and moves worth under 0.05 eV, and any change that r²SCAN found in a larger supercell is added in each. Unless it's noted otherwise, the r²SCAN and rev-vdW-DF2 values are VASP's, shifted by our DFT code's difference from it on single points in r²SCAN. The HSE06 value comes from the same code and supercells as its levels, with no dispersion forces. The rev-vdW-DF2 value comes from single points in VASP on r²SCAN's structures and spins, at each charge within 0.5 eV of the lowest in r²SCAN. HSE06's and rev-vdW-DF2's formation energies haven't been checked against measurements. The charge in mid-gap is 0 in r²SCAN, 0 in HSE06, +1 in rev-vdW-DF2. HSE06's value rests on elemental V, and a hybrid is poorly suited to a metal with partly filled d bands.", "r²SCAN": {"program": "VASP, shifted towards our DFT code", "charge": 0, "energy_eV": 2.07}, "HSE06": {"program": "our DFT code", "charge": 0, "energy_eV": 1.32, "by_charge_with_fermi_level_at_valence_band_top_eV": {"+2": -2.2, "+1": -0.94, "0": 1.32, "−1": 5.94}}, "rev-vdW-DF2": {"program": "VASP, shifted towards our DFT code", "charge": 1, "energy_eV": 2.41}, "agreement": {"on_the_sign": "they agree", "spread_eV": 1.09, "spread_as_percent_of_the_mean_size": 56}}, "explaining_quantities": {"about": "These are for the first supercell, and the charges that came out stable, except those whose energy is only an estimate. Each functional relaxes from the last one's structure, and stops once it's predicted to gain under 8 meV more (16 in r²SCAN, after its first step), so distances may be a few hundredths of an Å off its own minimum, or still the last one's. One k-point can split bonds that should be equal, by as much as 6% for a soft centre in a narrow gap, and so a splitting of that size doesn't show a real distortion. A guest's move off its site may be false too. Orbitals are Kohn–Sham ones at the supercell's one k-point, which misses the band edges, and count from that functional's own valence-band top with no correction for the cell's charge, so they aren't transition levels. The nearest atoms needn't all be bonded.", "host_band_edges_on_r²SCAN's_structure_with_the_mean_potentials_aligned": {"r²SCAN": {"valence_band_top_eV": 0.0, "conduction_band_bottom_eV": 4.48}, "HSE06": {"valence_band_top_eV": -0.63, "conduction_band_bottom_eV": 4.59}}, "host_static_permittivity_in_r²SCAN_principal_values": [8.0, 8.0, 9.3], "r²SCAN": {"moments_and_shares": "within VASP's atomic spheres", "nearest_atoms_of_the_replaced_atom_Å": {"N": [1.88, 1.88, 1.89, 1.9]}, "by_charge": {"+2": {"nearest_atoms_Å": {"N": [1.82, 1.83, 1.84, 1.84]}, "guest_off_its_site_Å": 0.02, "largest_move_of_a_host_atom_Å": 0.08, "the_cell's_moment_μB": 0, "highest_filled_orbital": {"eV": -0.31, "percent_on_the_guest": 1}, "lowest_empty_orbital": {"eV": 1.99, "percent_on_the_guest": 82}}, "+1": {"nearest_atoms_Å": {"N": [1.9, 1.9, 1.9, 1.93]}, "guest_off_its_site_Å": 0.04, "largest_move_of_a_host_atom_Å": 0.05, "the_cell's_moment_μB": 1, "moment_on_the_guest_μB": 0.96, "highest_filled_orbital": {"eV": 1.58, "percent_on_the_guest": 81}, "lowest_empty_orbital": {"eV": 2.23, "percent_on_the_guest": 83}}, "0": {"nearest_atoms_Å": {"N": [1.97, 1.97, 1.98, 2.02]}, "guest_off_its_site_Å": 0.05, "largest_move_of_a_host_atom_Å": 0.11, "the_cell's_moment_μB": 2, "moment_on_the_guest_μB": 1.8, "highest_filled_orbital": {"eV": 2.17, "percent_on_the_guest": 84}, "lowest_empty_orbital": {"eV": 4.08, "percent_on_the_guest": 80}}, "-1": {"nearest_atoms_Å": {"N": [2.05, 2.06, 2.07, 2.11]}, "guest_off_its_site_Å": 0.07, "largest_move_of_a_host_atom_Å": 0.2, "the_cell's_moment_μB": 3, "moment_on_the_guest_μB": 2.39, "highest_filled_orbital": {"eV": 3.79, "percent_on_the_guest": 81}, "lowest_empty_orbital": {"eV": 4.78, "percent_on_the_guest": 78}}}}, "HSE06": {"moments_and_shares": "Hirshfeld's and Voronoi's, in our DFT code", "nearest_atoms_of_the_replaced_atom_Å": {"N": [1.88, 1.88, 1.89, 1.9]}, "by_charge": {"+2": {"nearest_atoms_Å": {"N": [1.8, 1.8, 1.82, 1.82]}, "guest_off_its_site_Å": 0.01, "largest_move_of_a_host_atom_Å": 0.1, "the_cell's_moment_μB": 0, "highest_filled_orbital": {"eV": -0.32, "percent_on_the_guest": 1}, "lowest_empty_orbital": {"eV": 3.2, "percent_on_the_guest": 67}}, "+1": {"nearest_atoms_Å": {"N": [1.87, 1.88, 1.87, 1.91]}, "guest_off_its_site_Å": 0.04, "largest_move_of_a_host_atom_Å": 0.04, "the_cell's_moment_μB": 1, "moment_on_the_guest_μB": 0.92, "highest_filled_orbital": {"eV": 0.84, "percent_on_the_guest": 59}, "lowest_empty_orbital": {"eV": 3.59, "percent_on_the_guest": 71}}, "0": {"nearest_atoms_Å": {"N": [1.95, 1.96, 1.97, 2.01]}, "guest_off_its_site_Å": 0.05, "largest_move_of_a_host_atom_Å": 0.09, "the_cell's_moment_μB": 2, "moment_on_the_guest_μB": 1.76, "highest_filled_orbital": {"eV": 1.52, "percent_on_the_guest": 68}, "lowest_empty_orbital": {"eV": 5.23, "percent_on_the_guest": 55}}, "-1": {"nearest_atoms_Å": {"N": [2.04, 2.05, 2.06, 2.11]}, "guest_off_its_site_Å": 0.07, "largest_move_of_a_host_atom_Å": 0.19, "the_cell's_moment_μB": 3, "moment_on_the_guest_μB": 2.44, "highest_filled_orbital": {"eV": 3.61, "percent_on_the_guest": 62}, "lowest_empty_orbital": {"eV": 5.87, "percent_on_the_guest": 48}}}}, "DD-RSH-CAM": {"moments_and_shares": "Hirshfeld's and Voronoi's, in our DFT code", "nearest_atoms_of_the_replaced_atom_Å": {"N": [1.88, 1.88, 1.89, 1.9]}, "by_charge": {"+2": {"nearest_atoms_Å": {"N": [1.79, 1.79, 1.81, 1.81]}, "guest_off_its_site_Å": 0.01, "largest_move_of_a_host_atom_Å": 0.1, "the_cell's_moment_μB": 0, "highest_filled_orbital": {"eV": -0.34, "percent_on_the_guest": 0}, "lowest_empty_orbital": {"eV": 4.51, "percent_on_the_guest": 66}}, "+1": {"nearest_atoms_Å": {"N": [1.87, 1.87, 1.87, 1.9]}, "guest_off_its_site_Å": 0.04, "largest_move_of_a_host_atom_Å": 0.04, "the_cell's_moment_μB": 1, "moment_on_the_guest_μB": 0.95, "highest_filled_orbital": {"eV": 0.0, "percent_on_the_guest": 30}, "lowest_empty_orbital": {"eV": 4.86, "percent_on_the_guest": 70}}, "0": {"nearest_atoms_Å": {"N": [1.96, 1.96, 1.97, 2.01]}, "guest_off_its_site_Å": 0.04, "largest_move_of_a_host_atom_Å": 0.09, "the_cell's_moment_μB": 2, "moment_on_the_guest_μB": 1.8, "highest_filled_orbital": {"eV": 0.52, "percent_on_the_guest": 49}, "lowest_empty_orbital": {"eV": 6.46, "percent_on_the_guest": 48}}, "-1": {"nearest_atoms_Å": {"N": [2.07, 2.07, 2.07, 2.13]}, "guest_off_its_site_Å": 0.07, "largest_move_of_a_host_atom_Å": 0.21, "the_cell's_moment_μB": 3, "moment_on_the_guest_μB": 2.53, "highest_filled_orbital": {"eV": 3.19, "percent_on_the_guest": 62}, "lowest_empty_orbital": {"eV": 7.03, "percent_on_the_guest": 7}}}}}, "structure": {"host": {"relaxed_in": "r²SCAN", "relaxed_by": "our DFT code", "cell": {"a": 10.019, "b": 6.231, "c": 7.364, "beta": 132.87}, "sites": [["Ga", "2a", 0, 0, 0], ["Al", "2a", 0.0854, 0, 0.6667], ["Al", "2a", 0.5012, 0, 0.0005], ["Al", "2a", 0.5827, 0, 0.666], ["Al", "4b", 0.2511, 0.2502, 0.5008], ["Al", "4b", 0.3348, 0.2494, 0.1681], ["N", "2a", 0.3109, 0, 0.0007], ["N", "2a", 0.3929, 0, 0.6667], ["N", "2a", 0.8052, 0, 1], ["N", "2a", 0.8928, 0, 0.6602], ["N", "4b", 0.0613, 0.2506, 0.5008], ["N", "4b", 0.1471, 0.2548, 0.1709]], "starting_structure": "an ordered model of a disordered alloy, made by putting other elements into a structure from the Materials Project or the Crystallography Open Database and relaxing it with the learned potential PET-OMat"}, "defect_in_r²SCAN": {"supercell_vectors_Å": [[-5.009, -6.231, -5.396], [5.009, -6.231, 5.396], [-5.01, -6.231, 5.398]], "the_16_nearest_atoms_from_the_guest_by_charge_Å": {"+2": [["N", 0.57, 0.03, -1.73], ["N", 0.59, 1.51, 0.84], ["N", -1.84, 0.0, 0.0], ["N", 0.56, -1.52, 0.87], ["N", 3.1, -0.01, 0.0], ["Al", 2.54, -0.01, -1.79], ["Al", 2.54, -1.56, 0.89], ["Al", -2.51, -1.61, 0.93], ["Al", 2.56, 1.55, 0.9], ["Al", -2.53, 0.0, -1.85], ["Al", -2.54, 1.6, 0.92], ["Al", -0.04, 3.15, -0.02], ["Al", -0.03, 1.6, -2.72], ["Ga", -0.05, 1.55, 2.76], ["Al", -0.03, -1.56, 2.75], ["Al", -0.03, -3.17, -0.02]], "+1": [["N", 0.6, 1.59, 0.83], ["N", 0.53, -1.58, 0.9], ["N", 0.59, 0.06, -1.8], ["N", -1.93, 0.0, 0.0], ["Al", 2.48, -1.56, 0.89], ["N", 3.06, 0.0, -0.01], ["Al", 2.51, 0.0, -1.81], ["Al", 2.53, 1.57, 0.89], ["Ga", -0.05, 1.57, 2.7], ["Al", -2.54, -1.58, 0.9], ["Al", -2.54, 0.01, -1.83], ["Al", -2.55, 1.58, 0.9], ["Ga", -0.05, -1.57, -2.73], ["Al", -0.05, -1.55, 2.73], ["Al", -0.05, -3.15, -0.03], ["Al", -0.05, 3.16, -0.03]], "0": [["N", 0.61, 1.64, 0.9], ["N", 0.59, 0.03, -1.88], ["N", 0.57, -1.65, 0.94], ["N", -2.02, 0.0, 0.0], ["N", 3.03, -0.01, 0.0], ["Al", 2.46, -1.58, 0.9], ["Al", 2.48, 0.0, -1.82], ["Al", 2.49, 1.57, 0.9], ["Al", -2.55, -1.57, 0.9], ["Ga", -0.06, 1.56, 2.71], ["Al", -2.56, 0.0, -1.81], ["Al", -0.05, 3.14, 0.0], ["Al", -2.57, 1.56, 0.89], ["Al", -0.05, -1.58, 2.72], ["Al", -0.05, 1.57, -2.73], ["Al", -0.05, -3.15, 0.0]], "-1": [["N", 0.58, -1.7, 0.98], ["N", 0.6, 0.07, -1.97], ["N", 0.63, 1.74, 0.93], ["N", -2.11, 0.02, -0.02], ["N", 3.02, 0.02, -0.01], ["Al", 2.44, -1.56, 0.9], ["Al", 2.46, 0.03, -1.84], ["Al", 2.48, 1.61, 0.9], ["Al", -0.06, -1.54, 2.7], ["Al", -2.56, -1.53, 0.88], ["Ga", -0.06, 1.59, 2.67], ["Al", -0.06, -3.12, 0.0], ["Ga", -0.07, -1.53, -2.74], ["Al", -2.58, 1.57, 0.87], ["Al", -0.06, 3.15, -0.01], ["Al", -2.58, 0.03, -1.81]]}}}, "notes": {"on all the methods": ["Charges from +2 to −4 were calculated, in a supercell of 64 atoms whose images lie 9.6 Å apart. There, at one mean-value k-point, away from Γ, VASP relaxed 179 defect structures with PBEsol, and then, with r²SCAN, the best at each charge that the defect held. A relaxation stops, often at its first step in the second functional, once it is predicted to gain under 4 meV more in the first or 8 meV in the second (16 after its first step), and that gain is counted. One that runs out of steps may have up to 50 meV left. The size correction (after Kumagai and Oba) uses a static permittivity of 8.0 to 9.3 by axis. Of the structures in PBEsol, 28 began from random distortions on the reported site, at charges of +2, +1, 0, −1 and −2. Where PBEsol left other forms near the best there, the lowest few were relaxed in r²SCAN too. That stage found no clearly lower state that is counted. Each of three sites of Al had its own search through the charges. The numbers here are for the site Al4, on which the defect costs least in r²SCAN, to within 0.05 eV, at a charge of 0. Of the five sites that Al has, only three were calculated.", "The levels on the other sites are only for information, and are from r²SCAN's energies in the first supercell, counted from HSE06's valence-band top. On Al5 it costs as much in mid-gap, and has (+2/+1) at 1.67 eV; (+1/0) at 2.53 eV; (0/−1) at 4.72 eV. On Al3 it costs 0.01 eV less in mid-gap, and has (+2/+1) at 1.65 eV; (+1/0) at 2.49 eV; (0/−1) at 4.69 eV.", "Only the nearest neighbours are listed, so longer bonds may be left out.", "An element's sites are numbered in the order in which the structure lists them.", "Every value leaves out spin–orbit coupling, which in r²SCAN hardly changes the host's gap.", "The host was relaxed with its symmetry kept. On a coarser k-mesh that both codes took, VASP's gap with the supercell's PAW files differs from our DFT code's in HSE06 by −0.008 eV (−0.2%), and in DD-RSH-CAM by −0.045 eV (−0.7%). The conduction-band bottom is set by our DFT code's gap, so depths below it from VASP's cells would change by as much against VASP's own.", "DD-RSH-CAM's share of exact exchange comes from the electronic permittivity in r²SCAN, and wasn't made self-consistent. Fitted to the screening in the random-phase approximation on r²SCAN's bands, its inverse range is 1.44 Å⁻¹.", "The search can still miss a lower structure. In 91 settled defects of a random sample, twelve further random starting structures at each charge that they held lowered the least energy at some Fermi level by over 0.1 eV in 11, in r²SCAN's first supercell. The median of those falls was 0.4 eV (17% of the gap), and the largest 1.9 eV. Counting unstable charges too, 27 of 424 states fell by over 0.1 eV. This record's values include no such further random structures.", "To scale any error here, 0.1 eV is 1.9% of this crystal's gap in HSE06. The tests and other runs of ours that the methods' notes cite mostly used earlier builds of the programs."], "on r²SCAN": ["Aligned by the mean electrostatic potential, HSE06's valence-band top lies 0.63 eV below r²SCAN's, and its conduction-band bottom 0.11 eV above r²SCAN's, whose gap is 4.48 eV with the supercell's settings. Unless it is said below, a deep level stays put while those edges move, so its depth changes by that edge's shift.", "With r²SCAN, VASP also relaxed the states that are stable or nearly so in a larger supercell, of 128 atoms whose images lie 11.8 Å apart, and corrected them likewise. That changed their energies by +0.05 eV at +2, +0.03 eV at +1, +0.04 eV at 0 and +0.03 eV at −1. The results include those changes, while the structures and the relaxation that follows a capture are the first cell's. Any other charge takes the change of the nearest one that was repeated. Counting from the valence-band top, the first cell alone gave (+2/+1) at 1.71 eV; (+1/0) at 2.56 eV; (0/−1) at 4.78 eV.", "At a charge of +2, it has 4 N at 1.83 Å, where Al had 4 N at 1.89 Å. At a charge of +1, with one unpaired electron and 92% of the atoms' spin on one V, it has 4 N at 1.90 to 1.93 Å, where Al had 4 N at 1.89 Å. At a charge of 0, with two unpaired electrons and 96% of the atoms' spin on one V, it has 4 N at 1.97 to 2.02 Å, where Al had 4 N at 1.89 Å. At a charge of −1, with three unpaired electrons and 95% of the atoms' spin on one V, it has 4 N at 2.05 to 2.11 Å, where Al had 4 N at 1.89 Å.", "These energies put the crystal 2 meV per atom above its competing phases of other formulas, which is within the functional's error, so it is taken as level with them, which narrows the chemical potentials' range or fixes them.", "At a charge of +1 the defect can capture an electron from the conduction-band bottom, which frees 2.66 eV. The atoms then move, by 0.8 amu^½ Å in mass-weighted distance, and give 0.69 eV to phonons, so the emission peaks at 1.97 eV. Of that relaxation, 0.24 eV is the correction for the cell's size, mostly for the ions' polarisation beyond it. The motion and its forces are only those within the cell. By the forces that set off that motion, the phonons' mean energy is 91 meV, and so the Huang–Rhys factor is 7.6. That makes the band 0.59 eV wide at half its height in the cold, and 0.61 eV at 300 K. The two states' parabolas cross 1.4 eV up, which is the classical barrier to capture without light. Any error in HSE06's gap passes into these energies. Stiff modes rule the phonons' mean energy, so the Huang–Rhys factor is a lower bound. This isn't the light of a transition within V's own d or f shells, which wasn't calculated. In our tests of an earlier version of this method in GaN, emission peaks were 0.15 to 0.9 eV too low, or 4 to 26% of its gap.", "Where V has a partly filled d or f shell, its levels are less sure, since r²SCAN misplaces such a shell.", "With the Fermi level at the valence-band top, the formation energy is 18.30 eV at a charge of −3 and 24.96 eV at −4. By these runs those charges are never stable, and in a larger cell the defect may not keep them.", "N₂ is taken as no richer than at 1000 K and 1 bar, and all else is at 0 K. With the Fermi level less than 1.37 eV above the valence-band top its energy is below zero, so it would form until it had pushed the Fermi level back.", "HSE06 often makes so wide a gap too narrow, by a few tenths of an eV or, in the widest, by over 2 eV, so levels may lie further from one edge or both than is given, and one just inside the true gap may be missed. The edges' error also passes into the formation energies of charged states, and of those with a shallow or localised carrier.", "The chemical potentials rest on energies at 0 K in r²SCAN, by our DFT code, of the elements, the host and any competing phases, each relaxed within its symmetry and searched for lower magnetic states in small cells. Those phases were picked from lists of known and predicted crystals by earlier calculations and learned potentials' estimates, so one may have been missed. Unmeasured cells that seem to be only the host with a little of the guest weren't counted.", "The formation energy depends only on the difference between the two chemical potentials, and other pairs may give the same."], "on HSE06": ["Our DFT code then relaxed the perfect cell and seven of the defect's structures in HSE06, on the same lattice. The perfect cell's atoms moved by up to 0.01 Å, which gained 0.01 eV, and the defect's structures were given the same moves beforehand. The valence-band top and the gap of 5.23 eV are HSE06's by our DFT code for the crystal's own cell, whose atoms were relaxed likewise, but on a k-mesh and with its symmetry kept. That hardly changed the gap.", "At each structure's end our DFT code searched for a lower electronic state, with the net spin free. The atoms were held in that search, so it can miss a state that is lower only once they have moved. For the states that count it found none more than 0.03 eV lower.", "With r²SCAN, VASP also relaxed the states that are stable or nearly so in a larger supercell, of 128 atoms whose images lie 11.8 Å apart, and corrected them likewise. That changed their energies by +0.05 eV at +2, +0.03 eV at +1, +0.04 eV at 0 and +0.03 eV at −1. HSE06 wasn't run in that cell, and its energies at those charges are given the same changes. Any other charge takes the change of the nearest one that was repeated.", "As the Fermi level rises through the gap, the defect's charge goes from +2 to +1, then 0, then −1. (+2/+1) lies 1.27 eV above the valence-band top and 3.96 eV below the conduction-band bottom. (+1/0) lies 2.26 eV above the valence-band top and 2.97 eV below the conduction-band bottom. (0/−1) lies 4.62 eV above the valence-band top and 0.61 eV below the conduction-band bottom.", "Counting from the valence-band top, the study from r²SCAN's energies, in the same gap, has (+2/+1) at 1.70 eV; (+1/0) at 2.57 eV; (0/−1) at 4.78 eV.", "At a charge of +2, it has 4 N at 1.81 Å, where Al had 4 N at 1.89 Å. At a charge of +1, with one unpaired electron and 91% of the atoms' spin on one V, it has 4 N at 1.87 to 1.91 Å, where Al had 4 N at 1.89 Å. At a charge of 0, with two unpaired electrons and 88% of the atoms' spin on one V, it has 4 N at 1.95 to 2.01 Å, where Al had 4 N at 1.89 Å. At a charge of −1, with three unpaired electrons and 81% of the atoms' spin on one V, it has 4 N at 2.04 to 2.11 Å, where Al had 4 N at 1.89 Å.", "The defect's own relaxation in HSE06 gained 0.04 eV at +2, 0.03 eV at +1, 0.02 eV at 0, 0.01 eV at −1, 0.02 eV at −2, 0.02 eV at −3 and 0.19 eV at −4.", "At a charge of +1 the defect can capture an electron from the conduction-band bottom, which frees 2.97 eV. The atoms then move, by 0.8 amu^½ Å in mass-weighted distance, and give 0.80 eV to phonons, so the emission peaks at 2.18 eV. Of that relaxation, 0.24 eV is the correction for the cell's size, mostly for the ions' polarisation beyond it. The motion and its forces are only those within the cell. By the forces that set off that motion, the phonons' mean energy is 94 meV, and so the Huang–Rhys factor is 8.5. That makes the band 0.64 eV wide at half its height in the cold, and 0.66 eV at 300 K. The two states' parabolas cross 1.5 eV up, which is the classical barrier to capture without light. Any error in HSE06's gap passes into these energies. Stiff modes rule the phonons' mean energy, so the Huang–Rhys factor is a lower bound. This isn't the light of a transition within V's own d or f shells, which wasn't calculated. This hybrid's light, as it's calculated here, wasn't checked against measurement.", "Where V has a partly filled d or f shell, its levels are less sure, since its starting structures and spins come from semilocal functionals, and a hybrid too can misplace such a shell.", "HSE06 often makes so wide a gap too narrow, by a few tenths of an eV or, in the widest, by over 2 eV, so levels may lie further from one edge or both than is given, and one just inside the true gap may be missed."], "on DD-RSH-CAM": ["Our DFT code then relaxed the perfect cell and seven of the defect's structures in DD-RSH-CAM, on the same lattice. The perfect cell's atoms moved by up to 0.01 Å, which gained 0.00 eV, and the defect's structures were given the same moves beforehand. The valence-band top and the gap of 5.99 eV are DD-RSH-CAM's by our DFT code for the crystal's own cell, whose atoms were relaxed likewise, but on a k-mesh and with its symmetry kept. That hardly changed the gap. DD-RSH-CAM's share of exact exchange falls from 100% at short range to 23% at long range, which is the inverse of the crystal's electronic permittivity, and is half way between at 0.3 Å.", "At each structure's end our DFT code searched for a lower electronic state, with the net spin free. The atoms were held in that search, so it can miss a state that is lower only once they have moved. For the states that count it found none more than 0.03 eV lower.", "With r²SCAN, VASP also relaxed the states that are stable or nearly so in a larger supercell, of 128 atoms whose images lie 11.8 Å apart, and corrected them likewise. That changed their energies by +0.05 eV at +2, +0.03 eV at +1, +0.04 eV at 0 and +0.03 eV at −1. DD-RSH-CAM wasn't run in that cell, and its energies at those charges are given the same changes. Any other charge takes the change of the nearest one that was repeated.", "As the Fermi level rises through the gap, the defect's charge goes from +2 to +1, then 0, then −1. (+2/+1) lies 1.31 eV above the valence-band top and 4.67 eV below the conduction-band bottom. (+1/0) lies 2.32 eV above the valence-band top and 3.67 eV below the conduction-band bottom. (0/−1) lies 5.15 eV above the valence-band top and 0.84 eV below the conduction-band bottom.", "Counting from the valence-band top, the study from r²SCAN's energies, in HSE06's gap of 5.2 eV, has (+2/+1) at 1.70 eV; (+1/0) at 2.57 eV; (0/−1) at 4.78 eV. That puts (+2/+1) 3.53 eV, (+1/0) 2.66 eV and (0/−1) 0.45 eV below HSE06's conduction-band bottom.", "At a charge of +2, it has 4 N at 1.80 Å, where Al had 4 N at 1.89 Å. At a charge of +1, with one unpaired electron and 93% of the atoms' spin on one V, it has 4 N at 1.87 to 1.90 Å, where Al had 4 N at 1.89 Å. At a charge of 0, with two unpaired electrons and 90% of the atoms' spin on one V, it has 4 N at 1.96 to 2.01 Å, where Al had 4 N at 1.89 Å. At a charge of −1, with three unpaired electrons and 84% of the atoms' spin on one V, it has 4 N at 2.07 to 2.13 Å, where Al had 4 N at 1.89 Å.", "The defect's own relaxation in DD-RSH-CAM gained 0.08 eV at +2, 0.04 eV at +1, 0.02 eV at 0, 0.02 eV at −1, 0.03 eV at −2, 0.17 eV at −3 and 0.32 eV at −4.", "At a charge of +1 the defect can capture an electron from the conduction-band bottom, which frees 3.67 eV. The atoms then move, by 0.9 amu^½ Å in mass-weighted distance, and give 0.89 eV to phonons, so the emission peaks at 2.78 eV. Of that relaxation, 0.25 eV is the correction for the cell's size, mostly for the ions' polarisation beyond it. The motion and its forces are only those within the cell. By the forces that set off that motion, the phonons' mean energy is 96 meV, and so the Huang–Rhys factor is 9.3. That makes the band 0.69 eV wide at half its height in the cold, and 0.71 eV at 300 K. The two states' parabolas cross 2.2 eV up, which is the classical barrier to capture without light. Any error in DD-RSH-CAM's gap passes into these energies. Stiff modes rule the phonons' mean energy, so the Huang–Rhys factor is a lower bound. This isn't the light of a transition within V's own d or f shells, which wasn't calculated. This hybrid's light, as it's calculated here, wasn't checked against measurement.", "Where V has a partly filled d or f shell, its levels are less sure, since its starting structures and spins come from semilocal functionals, and a hybrid too can misplace such a shell."]}, "run_times": ["HSE06 single point, with a search for lower states, in our DFT code, 2 runs (64 atoms): 99 to 134 s each on 8 vCPUs (AMD EPYC).", "HSE06 relaxation, with a search for lower states, in our DFT code, 8 runs (64 atoms): 53 to 994 s each on 8 vCPUs (AMD EPYC, Intel Xeon).", "HSE06 band edges of the host in our DFT code (16 atoms): 16 s on 16 vCPUs (AMD EPYC).", "HSE06 relaxation of the host's own cell in our DFT code (16 atoms): 155 s on 8 vCPUs (Intel Xeon).", "HSE06 band edges of the host in our DFT code (16 atoms): 84 s on 8 vCPUs (Intel Xeon).", "DD-RSH-CAM single point, with a search for lower states, in our DFT code, 2 runs (64 atoms): 124 to 340 s each on 8 vCPUs (AMD EPYC, Intel Xeon).", "DD-RSH-CAM relaxation, with a search for lower states, in our DFT code, 8 runs (64 atoms): 70 to 2,928 s each on 8 vCPUs (AMD EPYC, Intel Xeon).", "DD-RSH-CAM band edges of the host in our DFT code (16 atoms): 28 s on 16 vCPUs (AMD EPYC).", "DD-RSH-CAM relaxation of the host's own cell in our DFT code (16 atoms): 94 s on 8 vCPUs (AMD EPYC).", "DD-RSH-CAM band edges of the host in our DFT code (16 atoms): 79 s on 8 vCPUs (AMD EPYC).", "HSE06 single point of a reference in our DFT code, 2 runs (1 atoms): 12 to 29 s each on 8 vCPUs (AMD EPYC).", "r²SCAN single point, with a search for lower states, in our DFT code, 5 runs (64 atoms): 20 to 67 s each on 8 vCPUs (AMD EPYC).", "r²SCAN single point of a reference in our DFT code, 2 runs (1 atoms): 3 to 5 s each on 8 vCPUs (AMD EPYC, Intel Xeon).", "G₀W₀ of the host in our DFT code (16 atoms): 24 s on 16 vCPUs (AMD EPYC).", "G₀W₀ of a doped supercell in our DFT code (64 atoms): 31 s on 16 vCPUs (AMD EPYC)."]}